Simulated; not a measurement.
{"material": "amorphous Al₅₄Hf₃₇Y₉ oxide", "family": "amorphous high-κ oxides", "design": {"base": "Al", "second": "Y", "second_percent": 9, "third": "Hf", "third_percent": 37, "fourth": null, "fourth_percent": 0, "nitrogen": 0}, "nominal_atomic_percent": {"Al": 20.11, "Hf": 13.78, "O": 62.76, "Y": 3.35}, "method": "One cell of this glass, which learned potentials quenched from the melt and DFT then relaxed. One cell's values scatter about the glass's. Springs kept the hot anions from pairing. So fast a quench leaves more disorder than a real glass has, and the composition may really crystallise or unmix. VASP then calculated the cells in r²SCAN+rVV10 at one k-point, without spin. A cell counts as relaxed if no force is over 0.15 eV/Å. A learned potential proposes how the ions follow a strain or a field, and directions in which it slides are pinned. That can leave one cell's modulus a fifth too high. The moduli are Voigt's averages, an upper bound. Neighbours are counted within 1.32 times the cation's usual distance to its three nearest anions, and their means are over the cations. The mean bond length averages each kind of bond's median. The formation energy is from the elements' crystals and molecules, whose runs had their own cutoff and k-meshes, with no correction. The electrons' responses are plain r²SCAN's. The spectrum is of independent electrons on a finer mesh, with the empty bands raised by HSE06's shift. Tauc's line is fitted where α is 30,000 to 200,000 per cm, and no gap is given where it ends well below the cells' lowest transitions. The index is at 633 nm, from ε∞ in a finite field, with that spectrum's dispersion.", "check_against_measurements": {"summary": "Against measurements on dense films and bulk glasses of oxides and oxynitrides, this method's mean error, and its root-mean-square error in a change, were: density 1% low and 5% (45 cases); Young's modulus 18% low and 21% (29 cases); index 1% high and 3% (34 cases); dielectric constant κ 3% low and 37% (76 cases); Tauc gap 13% low and 23% (31 cases, and 1 with no value). Over amorphous materials of all sorts, they were 1% high and 2% for 50 bond lengths, and 1% high and 13% for 53 coordination numbers. No formation energy or thermal conductivity was compared.", "properties": {"density": {"bar": "met", "least_change_taken_as_resolved": "12%"}, "Young's modulus": {"bar": "missed, with an error in a change of 21% (23% among films), against a bar of 11% and 64% for predicting no change", "least_change_taken_as_resolved": "26%"}, "refractive index": {"bar": "missed, with an error in a change of 4.1% among films, against a bar of 3.5% and 19% for predicting no change", "least_change_taken_as_resolved": "7%"}, "dielectric constant κ": {"bar": "missed, with an error in a change of 37% (45% among films), against a bar of 15% and 90% for predicting no change", "least_change_taken_as_resolved": "57%"}, "Tauc gap": {"bar": "missed, with an error in a change of 23%, against a bar of 9% and 39% for predicting no change", "least_change_taken_as_resolved": "26%"}, "mean bond length": {"bar": "missed, with an error in a change of 2.7% among films, against a bar of 2% and 22% for predicting no change", "least_change_taken_as_resolved": "4%"}, "mean coordination number": {"bar": "missed, with an error in a change of 13% (15% among films), against a bar of 10% and 69% for predicting no change", "least_change_taken_as_resolved": "17%"}}}, "atoms_in_the_cell": {"Al": 21, "Hf": 14, "O": 64, "Y": 3}, "density_g_per_cm3": 5.989, "youngs_modulus_gpa": 152.411, "mean_coordination": 5.421, "mean_bond_length_angstrom": 1.978, "formation_energy_ev_per_atom": -3.463, "bulk_modulus_gpa": 133.732, "shear_modulus_gpa": 58.17, "failures": [], "structure_from_the_learned_potential": {"cubic_cell_side_angstrom": 10.669, "positions_angstrom": {"Al": [[3.73, 3.042, 0.438], [7.778, 4.817, 8.714], [3.658, 5.728, 0.341], [7.926, 1.556, 3.171], [1.193, 9.101, 9.826], [9.412, 3.806, 2.385], [5.427, 6.889, 3.047], [6.9, 9.262, 9.778], [10.238, 3.238, 9.844], [2.24, 9.43, 7.328], [9.265, 4.861, 5.44], [6.5, 1.658, 5.507], [2.654, 0.179, 1.458], [0.742, 4.951, 1.061], [4.056, 7.666, 8.762], [9.687, 10.058, 7.865], [1.807, 4.889, 9.085], [6.883, 4.712, 4.158], [5.733, 0.89, 1.028], [7.989, 8.894, 2.045], [2.558, 7.509, 2.286]], "Hf": [[1.252, 2.53, 2.79], [10.193, 1.669, 5.644], [7.81, 1.52, 8.846], [4.991, 3.29, 8.189], [4.964, 10.025, 3.358], [2.005, 3.875, 6.356], [2.076, 1.278, 8.793], [10.455, 6.449, 3.26], [6.316, 6.594, 6.554], [3.269, 1.039, 5.598], [6.588, 4.082, 0.845], [3.065, 7.179, 5.434], [10.15, 0.306, 0.877], [10.53, 6.95, 7.333]], "O": [[0.31, 7.675, 9.123], [3.054, 6.397, 9.554], [2.237, 9.114, 1.776], [7.768, 8.392, 0.407], [1.365, 1.736, 6.776], [1.687, 7.774, 6.759], [3.299, 0.29, 7.528], [6.583, 2.945, 9.624], [9.634, 5.528, 1.569], [10.438, 3.671, 5.858], [10.418, 9.177, 0.284], [5.226, 0.465, 5.089], [7.009, 8.276, 6.013], [1.166, 3.008, 9.135], [9.262, 1.023, 7.281], [6.502, 1.965, 7.252], [9.569, 1.464, 10.028], [4.068, 2.735, 6.356], [2.004, 2.469, 4.588], [9.673, 8.73, 6.756], [4.424, 10.436, 1.357], [6.608, 0.32, 10.299], [0.989, 5.258, 7.517], [8.012, 0.838, 4.897], [2.434, 4.431, 0.505], [8.702, 10.576, 2.209], [10.5, 10.519, 4.955], [3.796, 2.146, 9.55], [7.594, 5.072, 5.866], [2.798, 8.88, 8.97], [9.789, 2.291, 3.501], [0.723, 4.494, 2.943], [8.765, 4.83, 3.734], [0.765, 10.169, 8.268], [4.811, 4.53, 10.587], [4.047, 6.658, 1.759], [3.173, 4.245, 8.061], [7.71, 5.3, 10.407], [4.366, 7.214, 7.022], [1.202, 6.635, 1.514], [5.612, 6.069, 4.694], [7.958, 2.881, 1.828], [10.592, 3.151, 1.042], [3.151, 0.297, 3.516], [8.888, 3.432, 8.666], [0.859, 0.569, 2.298], [2.697, 2.043, 1.487], [6.75, 2.935, 4.292], [8.195, 9.965, 8.766], [6.13, 4.997, 7.99], [10.131, 6.387, 5.307], [4.087, 8.073, 3.769], [5.241, 2.53, 1.256], [6.426, 0.604, 2.654], [6.465, 8.459, 2.907], [0.191, 5.072, 10.021], [6.353, 5.349, 2.477], [2.719, 5.297, 5.212], [5.651, 8.204, 9.201], [1.698, 0.17, 10.513], [9.255, 8.088, 3.08], [1.561, 7.439, 3.846], [2.664, 9.64, 5.596], [8.72, 6.258, 8.147]], "Y": [[8.557, 9.273, 5.007], [9.362, 6.882, 10.428], [1.36, 9.653, 3.831]]}}, "structure_relaxed_by_dft": {"cubic_cell_side_angstrom": 10.65, "positions_angstrom": {"Al": [[3.723, 3.031, 0.44], [7.753, 4.799, 8.69], [3.646, 5.715, 0.34], [7.921, 1.555, 3.155], [1.19, 9.073, 9.832], [9.39, 3.804, 2.378], [5.423, 6.881, 3.042], [6.88, 9.253, 9.763], [10.216, 3.235, 9.812], [2.237, 9.402, 7.319], [9.242, 4.856, 5.436], [6.477, 1.664, 5.49], [2.65, 0.18, 1.477], [0.74, 4.94, 1.055], [4.047, 7.648, 8.747], [9.672, 10.037, 7.855], [1.802, 4.884, 9.056], [6.858, 4.711, 4.156], [5.724, 0.892, 1.023], [7.982, 8.891, 2.044], [2.558, 7.491, 2.281]], "Hf": [[1.248, 2.538, 2.786], [10.159, 1.667, 5.629], [7.794, 1.51, 8.816], [4.98, 3.278, 8.182], [4.962, 10.005, 3.352], [1.999, 3.859, 6.337], [2.07, 1.267, 8.776], [10.436, 6.431, 3.255], [6.315, 6.58, 6.565], [3.257, 1.027, 5.584], [6.577, 4.081, 0.837], [3.069, 7.17, 5.42], [10.155, 0.318, 0.866], [10.509, 6.939, 7.317]], "O": [[0.306, 7.659, 9.113], [3.037, 6.376, 9.528], [2.227, 9.09, 1.75], [7.736, 8.384, 0.413], [1.366, 1.727, 6.767], [1.685, 7.752, 6.752], [3.294, 0.279, 7.514], [6.583, 2.951, 9.607], [9.613, 5.513, 1.559], [10.427, 3.666, 5.826], [10.379, 9.155, 0.295], [5.219, 0.458, 5.076], [7.009, 8.261, 6.011], [1.173, 3.002, 9.118], [9.243, 1.015, 7.27], [6.49, 1.969, 7.233], [9.55, 1.468, 10.002], [4.062, 2.719, 6.347], [1.997, 2.456, 4.584], [9.665, 8.72, 6.74], [4.417, 10.42, 1.355], [6.591, 0.329, 10.27], [0.981, 5.241, 7.492], [8.003, 0.855, 4.893], [2.43, 4.415, 0.52], [8.704, 10.564, 2.205], [10.489, 10.505, 4.953], [3.795, 2.13, 9.538], [7.571, 5.048, 5.86], [2.788, 8.859, 8.968], [9.761, 2.29, 3.492], [0.711, 4.491, 2.948], [8.746, 4.829, 3.728], [0.765, 10.147, 8.264], [4.798, 4.518, 10.552], [4.048, 6.64, 1.756], [3.167, 4.227, 8.044], [7.697, 5.297, 10.378], [4.36, 7.205, 7.011], [1.207, 6.617, 1.509], [5.599, 6.069, 4.695], [7.941, 2.876, 1.813], [10.574, 3.143, 1.038], [3.14, 0.282, 3.505], [8.873, 3.426, 8.632], [0.859, 0.575, 2.311], [2.7, 2.037, 1.497], [6.728, 2.934, 4.274], [8.178, 9.942, 8.751], [6.103, 4.995, 7.982], [10.108, 6.38, 5.3], [4.079, 8.059, 3.75], [5.234, 2.532, 1.259], [6.426, 0.6, 2.642], [6.467, 8.446, 2.92], [0.191, 5.06, 9.993], [6.343, 5.349, 2.475], [2.721, 5.283, 5.196], [5.643, 8.177, 9.186], [1.67, 0.18, 10.513], [9.249, 8.083, 3.071], [1.565, 7.413, 3.841], [2.672, 9.602, 5.583], [8.683, 6.249, 8.106]], "Y": [[8.544, 9.264, 4.995], [9.331, 6.876, 10.412], [1.343, 9.621, 3.818]]}}, "run_times": ["melt and quench on the learned potential PET-MAD-S 1.6 (with VASP's single points, to correct its pressure), 6 runs (102 atoms): 5,725 to 5,938 s each on 4 vCPUs (AMD EPYC).", "r²SCAN+rVV10 relaxation in VASP, 6 runs (102 atoms): 375 to 535 s each on 16 vCPUs (AMD EPYC, Intel Xeon).", "r²SCAN response to a field in VASP, 4 runs (102 atoms): 867 to 1,927 s each on 16 vCPUs (AMD EPYC, Intel Xeon).", "r²SCAN+rVV10 force constants in VASP, 4 runs (102 atoms): 543 to 969 s each on 16 vCPUs (AMD EPYC).", "r²SCAN+rVV10 elastic constants in VASP, 6 runs (102 atoms): 667 to 1,782 s each on 16 vCPUs (AMD EPYC, Intel Xeon).", "HSE06 levels in VASP, 4 runs (102 atoms): 126 to 279 s each on 16 vCPUs (AMD EPYC, Intel Xeon).", "r²SCAN optical spectrum in VASP, 4 runs (102 atoms): 544 to 658 s each on 16 vCPUs (AMD EPYC, Intel Xeon)."]}